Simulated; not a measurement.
{"material": "amorphous SiO₂/largely crystalline HfO₂ with an oxide layer of 50% Al and 50% Ti, at 3.6×10¹⁴ cations/cm²", "family": "thinner and thicker dipole layers between amorphous silica and largely crystalline hafnia", "design": {"dopant": "Al", "codopant": "Ti", "share": 50, "cations": 4}, "added_cations_1e14_per_cm2": {"Al": 1.81, "Ti": 1.81}, "method": "Learned potentials made this structure. NEP89 quenched the two films, and PET-MAD relaxed them, and then, with every mass set to 25 u, melted the middle of the stack at 5000 K, held it at 3200 K for 4.5 ps, cooled it to 1400 K in 9 ps and then to 100 K, and relaxed it. r²SCAN at 500 eV (PAW, Γ point, dipole correction) then relaxed it for up to 12 steps, towards 0.12 eV/Å. Atoms tagged 0 stayed where the potentials put them, and those tagged 2 moved as one body. The undoped stacks' and crystalline oxides' values were calculated beforehand in the DFT code, with the same PAW files. A threshold shift is the vacuum step of a blank, which is the same stack with a layer of HfO₂, less this stack's. The blank's layer has as many cations as this one. What HSE06 adds to the blank is taken from a blank with eight. No cell was tested for whether bonds still join the silica to the hafnia.", "check_against_measurements": "At this dose the method failed its check. With La, Al and Y, mean shifts from the blank were 0.165 V off, where predicting no shift gives 0.166, though the three came out in the measured order. From the stack with no layer, which wasn't the check's zero, they were 0.05 V off. The measured values were interpolated or scaled from other doses, and the other elements and quantities are unchecked at this one. Measured with Al alone, in other stacks: +40 mV for each 10¹⁴/cm² (Suarez-Segovia et al., IEEE Electron Device Letters), and +0.12 V for 0.56 nm of its oxide (Zheng et al., IEEE Transactions on Electron Devices, 2022). Measured with Ti alone, in other stacks: about +0.25 V for 1 nm of its oxide (Maeng et al., Applied Physics Letters 96, 082905, 2010).", "limits": "There is no silicon channel, gate metal or fixed charge, and the layer was put at the interface by hand. The potentials have no explicit long-range electrostatics. PET-MAD's energies favour large dipoles more than r²SCAN's do, so it probably exaggerates differences between layers. The slab's free faces can set its gap. The melt's height is fixed by an assumed volume for each oxide, which the added thickness mostly repeats.", "note": "This is one small glass. Its step scatters from glass to glass by 0.6 to 1.2 V, depending on the layer, so only the mean of many is a prediction. A state's shares are as the DFT code divides it among the atoms, and another division would give other shares.", "zero_of_the_shifts": "The blank only adds HfO₂ to HfO₂, which should shift nothing, yet its vacuum step lies 0.21 ± 0.05 V from that of the stack with no layer, for an unknown cause. So the zero of these shifts is unsure by about that much, and those from the blank were mostly more negative than the measured ones.", "threshold_shift_of_all_cells_V": {"mean": 0.027, "standard_error": 0.071, "cells": 127, "mean_from_the_stack_with_no_layer": 0.244}, "r2SCAN": {"vacuum_step_hafnia_less_silica_eV": -2.088, "slab_gap_eV": 3.926, "highest_filled_state_shares": {"O": 0.95, "Si": 0.03, "Hf": 0.0, "Al": 0.01, "Ti": 0.0}, "lowest_empty_state_shares": {"O": 0.39, "Si": 0.0, "Hf": 0.61, "Al": 0.0, "Ti": 0.0}, "threshold_shift_V": 0.096, "largest_force_left_eV_per_angstrom": 0.108, "dopants": {"Al": {"effective_coordination_number": 3.73, "oxygen_bond_angstrom": 1.779, "share_of_its_oxygens_on_Si": 0.62, "share_of_its_oxygens_on_Hf": 0.25}, "Ti": {"effective_coordination_number": 3.88, "oxygen_bond_angstrom": 1.811, "share_of_its_oxygens_on_Si": 0.62, "share_of_its_oxygens_on_Hf": 0.25}}, "Si_O_Si_bridges": 38, "oxygens_on_one_Si": 20, "O_O_bonds": 0}, "structure_from_the_learned_potentials": {"cell_angstrom": [10.5, 10.5, 28.0], "elements": "O O O Si O Si O Si O O O Si Si O Si O Si O O Si O O O Si Si O O O Si Si O Si O Si O Si O Si O Si O O Si O Si O O O O Si O O O O O O O O O O Si O Si O Si O O O O O Si O Hf Hf O Hf O O O O O O Hf O Hf Hf O Hf O Hf O O O O O Hf Hf Hf O O Hf O Hf O O O O Hf Hf O O O Hf O O O Hf O O Hf O O O Hf O O O O O O Hf O Hf O O O Hf O O Hf O O Hf O O O Al O O O Ti Ti O Al O", "tags": "11101001101000111110100100000011100101010110010010110101001111001000111022211212212212111122111211121212112121212212112221222121211121221212122111111111111", "positions_angstrom": [[2.553, 6.061, 10.242], [9.164, 2.955, 14.43], [2.163, 10.251, 10.268], [3.048, 6.274, 8.676], [6.31, 8.083, 10.292], [3.704, 4.766, 6.21], [3.866, 1.414, 7.721], [3.536, 9.9, 10.969], [0.315, 10.018, 12.533], [5.513, 8.206, 5.596], [5.708, 2.892, 10.628], [8.765, 9.824, 6.528], [5.03, 0.634, 8.538], [2.208, 0.648, 5.772], [2.252, 7.131, 11.446], [0.458, 0.436, 15.219], [5.637, 7.052, 9.261], [0.753, 7.722, 11.296], [8.812, 1.793, 9.923], [8.962, 6.721, 6.72], [1.77, 5.901, 17.072], [8.94, 5.704, 7.999], [10.147, 10.12, 5.684], [6.084, 7.624, 17.646], [7.987, 1.631, 8.515], [7.657, 6.452, 5.749], [0.04, 3.918, 9.157], [5.44, 9.821, 7.646], [5.764, 9.775, 6.039], [8.961, 4.293, 8.796], [4.956, 0.058, 15.069], [7.884, 2.818, 15.36], [0.772, 1.489, 9.168], [3.611, 1.467, 6.12], [2.461, 5.691, 5.608], [1.087, 6.049, 13.938], [8.666, 0.412, 7.718], [6.407, 4.353, 10.741], [1.766, 6.825, 7.854], [0.888, 10.394, 9.276], [6.324, 6.992, 7.793], [5.617, 5.565, 9.956], [5.708, 3.67, 13.54], [6.371, 1.542, 8.588], [6.106, 6.777, 6.188], [8.716, 8.493, 11.928], [8.414, 3.063, 7.866], [5.112, 5.533, 5.784], [4.174, 0.274, 12.27], [1.471, 6.856, 6.245], [4.643, 0.134, 9.999], [10.15, 9.661, 10.003], [4.819, 0.511, 5.444], [2.319, 6.484, 12.937], [8.879, 8.308, 7.125], [3.397, 8.346, 11.382], [3.632, 4.993, 7.831], [3.628, 3.132, 5.798], [4.484, 7.645, 17.989], [0.078, 2.734, 11.538], [10.201, 8.954, 11.482], [5.613, 8.83, 13.189], [1.202, 9.896, 6.19], [1.726, 8.403, 5.711], [4.448, 9.836, 13.725], [1.096, 9.805, 7.795], [4.09, 7.516, 8.874], [7.354, 10.024, 5.712], [6.88, 0.118, 11.447], [6.317, 4.659, 12.37], [10.322, 2.484, 9.996], [10.402, 6.494, 5.978], [4.22, 9.374, 22.122], [9.477, 9.369, 22.134], [5.367, 0.621, 22.556], [3.046, 9.329, 18.442], [4.436, 4.128, 18.739], [0.441, 2.369, 20.738], [5.971, 2.132, 13.179], [5.692, 5.873, 20.737], [5.363, 4.124, 22.551], [6.725, 6.222, 17.087], [4.216, 5.87, 22.122], [8.223, 2.369, 20.551], [5.919, 0.516, 16.699], [1.558, 0.621, 21.02], [7.05, 4.176, 18.944], [0.433, 7.507, 16.939], [2.48, 3.006, 16.662], [8.501, 5.745, 18.419], [0.444, 9.371, 20.739], [8.218, 5.873, 20.55], [9.599, 0.494, 18.734], [9.697, 4.124, 18.852], [1.884, 4.09, 18.896], [1.553, 7.62, 21.016], [0.614, 4.154, 17.294], [3.446, 2.353, 18.328], [6.997, 7.679, 18.998], [2.927, 0.626, 22.495], [0.45, 0.338, 17.155], [0.12, 7.615, 22.549], [3.209, 5.8, 18.386], [5.362, 7.621, 22.553], [6.618, 3.833, 14.948], [4.34, 0.327, 18.083], [8.181, 0.621, 22.513], [5.883, 4.244, 17.195], [4.217, 2.37, 22.124], [1.906, 0.667, 18.747], [2.966, 5.867, 20.533], [1.758, 1.954, 13.518], [1.554, 4.119, 21.017], [2.972, 9.382, 20.534], [7.514, 1.302, 15.773], [5.698, 9.374, 20.742], [8.65, 2.342, 18.487], [0.651, 7.212, 14.962], [2.923, 4.122, 22.49], [9.475, 2.367, 22.134], [0.438, 5.868, 20.734], [9.5, 7.527, 18.581], [8.178, 7.622, 22.507], [6.808, 4.122, 21.033], [0.12, 4.118, 22.552], [1.779, 9.204, 16.95], [2.97, 2.369, 20.533], [6.654, 9.015, 17.004], [2.924, 7.623, 22.485], [7.118, 0.694, 18.639], [8.394, 9.358, 18.419], [1.574, 4.633, 14.787], [9.472, 5.867, 22.133], [9.668, 9.265, 16.855], [8.177, 4.12, 22.507], [8.227, 9.379, 20.552], [0.28, 3.325, 13.36], [0.124, 0.618, 22.554], [1.947, 7.574, 18.921], [6.812, 0.622, 21.037], [5.134, 2.4, 17.001], [5.697, 2.371, 20.743], [6.807, 7.622, 21.034], [10.288, 2.307, 17.148], [7.938, 4.425, 10.096], [2.884, 9.514, 13.99], [3.197, 4.155, 15.396], [4.21, 3.962, 14.017], [4.198, 5.194, 16.494], [7.943, 3.499, 16.868], [6.927, 8.919, 11.811], [1.439, 0.205, 13.786], [9.785, 5.682, 16.836], [5.729, 1.431, 11.621], [10.482, 5.281, 13.054]]}, "structure_after_r2SCAN": {"cell_angstrom": [10.5, 10.5, 28.0], "elements": "O O O Si O Si O Si O O O Si Si O Si O Si O O Si O O O Si Si O O O Si Si O Si O Si O Si O Si O Si O O Si O Si O O O O Si O O O O O O O O O O Si O Si O Si O O O O O Si O Hf Hf O Hf O O O O O O Hf O Hf Hf O Hf O Hf O O O O O Hf Hf Hf O O Hf O Hf O O O O Hf Hf O O O Hf O O O Hf O O Hf O O O Hf O O O O O O Hf O Hf O O O Hf O O Hf O O Hf O O O Al O O O Ti Ti O Al O", "tags": "11101001101000111110100100000011100101010110010010110101001111001000111022211212212212111122111211121212112121212212112221222121211121221212122111111111111", "positions_angstrom": [[2.605, 6.038, 10.246], [9.549, 2.856, 14.404], [2.294, 10.219, 10.238], [3.048, 6.274, 8.676], [6.365, 8.089, 10.257], [3.704, 4.766, 6.21], [3.866, 1.414, 7.721], [3.653, 9.888, 10.984], [0.505, 9.985, 12.606], [5.513, 8.206, 5.596], [5.734, 2.914, 10.654], [8.765, 9.824, 6.528], [5.03, 0.634, 8.538], [2.208, 0.648, 5.772], [2.413, 7.107, 11.468], [0.912, 0.455, 15.272], [5.646, 7.048, 9.262], [0.91, 7.698, 11.408], [8.848, 1.793, 9.91], [8.962, 6.721, 6.72], [2.251, 5.822, 17.094], [8.94, 5.704, 7.999], [10.147, 10.12, 5.684], [6.589, 7.534, 17.659], [7.987, 1.631, 8.515], [7.657, 6.452, 5.749], [0.04, 3.918, 9.157], [5.44, 9.821, 7.646], [5.764, 9.775, 6.039], [8.961, 4.293, 8.796], [5.272, -0.028, 15.078], [8.267, 2.695, 15.317], [0.841, 1.48, 9.193], [3.611, 1.467, 6.12], [2.461, 5.691, 5.608], [1.451, 5.966, 13.975], [8.666, 0.412, 7.718], [6.458, 4.364, 10.754], [1.766, 6.825, 7.854], [0.98, 10.385, 9.289], [6.324, 6.992, 7.793], [5.64, 5.58, 10.002], [6.028, 3.583, 13.546], [6.371, 1.542, 8.588], [6.106, 6.777, 6.188], [8.867, 8.48, 11.968], [8.414, 3.063, 7.866], [5.112, 5.533, 5.784], [4.338, 0.242, 12.294], [1.471, 6.856, 6.245], [4.73, 0.169, 10.028], [10.289, 9.64, 10.075], [4.819, 0.511, 5.444], [2.626, 6.426, 12.93], [8.879, 8.308, 7.125], [3.54, 8.335, 11.385], [3.632, 4.993, 7.831], [3.628, 3.132, 5.798], [4.995, 7.553, 18.016], [0.163, 2.709, 11.52], [10.362, 8.936, 11.55], [5.839, 8.8, 13.143], [1.202, 9.896, 6.19], [1.726, 8.403, 5.711], [4.698, 9.795, 13.728], [1.096, 9.805, 7.795], [4.09, 7.516, 8.874], [7.354, 10.024, 5.712], [7.014, 0.108, 11.347], [6.538, 4.626, 12.387], [10.359, 2.477, 9.98], [10.402, 6.494, 5.978], [4.787, 9.281, 22.143], [10.044, 9.276, 22.155], [5.934, 0.528, 22.577], [3.557, 9.233, 18.462], [4.955, 4.043, 18.759], [1.008, 2.276, 20.758], [6.251, 2.056, 13.131], [6.259, 5.78, 20.758], [5.93, 4.03, 22.572], [7.208, 6.118, 17.122], [4.783, 5.777, 22.142], [8.79, 2.276, 20.572], [6.35, 0.394, 16.656], [2.125, 0.528, 21.04], [7.585, 4.072, 18.949], [0.912, 7.429, 16.956], [2.946, 2.925, 16.688], [8.999, 5.676, 18.439], [1.01, 9.277, 20.76], [8.785, 5.779, 20.571], [10.113, 0.41, 18.77], [10.193, 4.051, 18.86], [2.403, 4.0, 18.914], [2.12, 7.526, 21.036], [1.09, 4.07, 17.317], [3.947, 2.269, 18.343], [7.516, 7.599, 19.007], [3.494, 0.532, 22.516], [0.951, 0.262, 17.191], [0.687, 7.522, 22.57], [3.71, 5.713, 18.396], [5.929, 7.528, 22.574], [7.002, 3.716, 14.923], [4.848, 0.214, 18.107], [8.748, 0.528, 22.534], [6.363, 4.138, 17.204], [4.784, 2.277, 22.145], [2.428, 0.584, 18.778], [3.533, 5.774, 20.554], [2.076, 1.902, 13.391], [2.121, 4.026, 21.038], [3.539, 9.288, 20.555], [7.888, 1.17, 15.666], [6.265, 9.281, 20.763], [9.139, 2.266, 18.497], [1.049, 7.143, 14.994], [3.49, 4.029, 22.511], [10.042, 2.273, 22.155], [1.005, 5.775, 20.755], [10.016, 7.452, 18.594], [8.744, 7.528, 22.528], [7.375, 4.028, 21.054], [0.687, 4.025, 22.573], [2.263, 9.117, 16.99], [3.537, 2.275, 20.554], [7.134, 8.923, 17.002], [3.491, 7.53, 22.506], [7.637, 0.615, 18.613], [8.897, 9.298, 18.425], [1.959, 4.571, 14.824], [10.039, 5.774, 22.154], [10.159, 9.203, 16.867], [8.744, 4.027, 22.528], [8.794, 9.285, 20.572], [0.6, 3.274, 13.295], [0.691, 0.525, 22.575], [2.493, 7.475, 18.955], [7.379, 0.529, 21.058], [5.605, 2.29, 17.029], [6.264, 2.278, 20.764], [7.374, 7.529, 21.055], [10.762, 2.229, 17.179], [7.965, 4.432, 10.093], [3.149, 9.452, 14.033], [3.59, 4.113, 15.445], [4.549, 3.866, 14.062], [4.662, 5.098, 16.52], [8.375, 3.334, 16.839], [7.09, 8.918, 11.731], [1.738, 0.174, 13.757], [10.256, 5.596, 16.856], [5.853, 1.41, 11.576], [10.816, 5.233, 13.106]]}, "run_times": ["melt and quench of 2 cells with the learned potential PET-MAD, 64 runs (155 atoms): 1,878 to 4,129 s each on 4 vCPUs (AMD EPYC, Intel Xeon).", "r²SCAN relaxation, 128 runs (155 atoms): 105 to 705 s each on 16 vCPUs (AMD EPYC, Intel Xeon).", "HSE06 single point, 4 runs (155 atoms): 358 to 824 s each on 16 vCPUs (AMD EPYC, Intel Xeon)."]}